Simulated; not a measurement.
{"formula": "ZnPSeS2", "space_group": "C2/m", "property": "Bader charges", "method": {"name": "r²SCAN+rVV10, with Bader's analysis of the density", "program": "our DFT code", "known_error": "In our tests on over 100 crystals, our DFT code's and VASP's mean charges of an element differed by 0.01 e in the median, and by about 0.3 e at most, in perchlorates, where our DFT code's match a calculation with all the electrons."}, "notes": ["A Bader charge is not an oxidation state: in a salt it's usually smaller, and in an alloy it also counts how the atoms share the space.", "Our own script averages the atoms' charges, and gives any maximum of the density on a bond between two like atoms of a non-metal or metalloid to those atoms.", "The remaining notes are on the crystal's structure and ground state.", "The gap in r²SCAN+rVV10 is typically 20 to 30% too narrow, by our tests."], "structure": {"cell": {"a": 6.109, "b": 10.396, "c": 6.917, "beta": 106.89}, "sites": [["Zn", "4g", 0, 0.1693, 0], ["P", "4i", 0.4376, 0, 0.8336], ["Se", "4i", 0.2464, 0, 0.2564], ["S", "8j", 0.2442, 0.3345, 0.2394]], "relaxed_in": "r²SCAN+rVV10", "starting_structure": "a calculated one, made by putting other elements into a structure from the Materials Project or the Crystallography Open Database and relaxing it with the learned potential PET-OMat"}, "values": {"mean_charges_e": {"Zn": 0.97, "P": 0.98, "Se": -0.42, "S": -0.76}, "mean_basin_volumes_Å3": {"Zn": 11.7, "P": 12.0, "Se": 28.4, "S": 26.5}}, "ground_state": {"method": "r²SCAN+rVV10", "program": "our DFT code", "energy_above_hull_meV_per_atom": 5, "magnetic_order": "none"}, "run_times": {"this_property": ["Our DFT code, r²SCAN+rVV10 single point with Bader charges (10 atoms, 180 k-points): 24 s on 4 vCPUs (AMD EPYC)."]}}